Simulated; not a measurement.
{"property": "hyperfine couplings of a paramagnetic defect, as ESR and ENDOR would see them", "host": "β-Ga₂O₃", "formula": "Ga2O3", "defect": "Fe on a site of Ga next to Li on a site of Ga", "symbol": "Fe_Ga–Li_Ga", "charge": -1, "spin_S": "2", "lies_on": "site 1 of Ga's 2 kinds (4 O at a mean 1.84 Å in the crystal) and site 2 of Ga's 2 kinds (6 O at a mean 2.00 Å in the crystal)", "method": "Every coupling is calculated by DFT, and not measured, in the plane-wave PAW program VASP 6.6.1 (a patched build), with the tensors as in Szász, Hornos, Marsman and Gali (Phys. Rev. B 88, 075202). Each is under its method's name: the screened hybrid HSE06; DD-PBE0, an unscreened hybrid with a share of 1/ε∞ = 0.265 of exact exchange (with ε∞ from r²SCAN in our DFT code); the meta-GGA r²SCAN; or the GGA PBEsol. With less exact exchange a trapped carrier tends to spread further. The cell has 170 sites, on r²SCAN's lattice from our DFT code, with the Γ point alone, a cutoff of 435 eV and the PAW files Fe_pv, Ga_d_GW, Li_sv_GW and O. The starting structure and the spin came from an earlier search over sites, shapes and spins, in r²SCAN and HSE06 in our DFT code. HSE06 relaxed it at that spin, aiming at forces under 0.05 eV/Å. Each method was then made self-consistent at that one structure and spin, from HSE06's orbitals. The contact term includes VASP's perturbative term for the core's polarisation at Fe and O, which VASP finds with a GGA's potential in every method. It leaves out the frozen core's polarisation at Ga. No zero-field splitting is given, since this method can't give one for spins on heavier atoms or on separate anions. The calculation is scalar-relativistic, with no spin–orbit coupling, and so has no g shift and no orbital term. It has no vibrations either. Nuclear spins, moments and abundances are from EasySpin's table, after Stone (IAEA INDC(NDS)-0658 and 0650).", "lab_check": "For transition-metal guests' own nuclei, the method missed its check against 28 measured couplings: HSE06's median error in a coupling's size was 39%, with 8 within 30%. DD-PBE0's was 39%, r²SCAN's 51% and PBEsol's 48%. Even the 16 d³ and d⁵ ions of V to Fe, which have little orbital moment, were all too small in size in HSE06, by 30 to 57%. The 5 d⁷ and d⁸ ions of Co, Ni and Cu, whose orbital term is left out, were all too large, by 15 to 216%. For nuclei other than transition-metal guests' own, the method passed its check against 73 measured couplings of 45 centres: HSE06's median error in a coupling's size was 7%, with 65 within 30%. DD-PBE0's was 7%, r²SCAN's 10% and PBEsol's 19%. HSE06's median error in 16 measured quadrupole couplings' sizes was 8%, and 58 of 71 centres had the point group of their source's model. Signs weren't checked, and many of the measured values were read from abstracts or from others' tables. Another 8 measured centres have no finished calculation.", "known_error": "In tests in HSE06 on a few centres, the largest coupling of the atom with the most spin changed by up to 7% in a cell twice as large (5 centres, in SiC, AlN, Si₃N₄ and HfO₂), by up to 3% with a higher cutoff and finer grids (9 centres), and by under 1% when relaxed further (10). In the first two of those tests, weaker couplings changed by up to 11% and 6%. All of those were at the Γ point. For five more centres in smaller cells of InGaZnO₄, In₂O₃ and ZnO, three of them at a mean-value point, the higher cutoff and finer grids changed none by over 4%. In narrower gaps the spin reaches further, and the errors are larger: for Se⁺ in Si, in PBEsol, 512 sites on a mesh changed the nearest Si's coupling by about 20%, and a weaker one by over a factor of two. Each PAW file was tested on a few small radicals or free ions, against all-electron X2C in PySCF in the same functional, with the coupling's operator by our own code. Each isotope below has VASP's error in a for the worst test with s-like spin, and for the worst with pure p or d spin, whose a comes from polarisation alone, where there was such a test. Those errors are percentages of the all-electron HSE06 value, and a positive one lies on the side away from zero. With p or d spin, much of r²SCAN's and PBEsol's difference from HSE06 in a is this error in the core's treatment, so b and the atoms' spins compare the functionals more fairly. The field gradients weren't tested in that way. Quadrupole couplings of B, Zn, Ga, Ge and In may be somewhat off. Searching 61 defects again, with three times the random moves, found a lower state at 7 of their 183 stable charges (4%).", "definitions": "Couplings are for H = S·A·I, with the state's whole spin S, and include the sign of the isotope's magnetic moment. The isotropic part a is the contact term. The axial part b is half of the dipolar principal value of largest size, so an axial tensor has a + 2b along its axis and a − b across it. At g = 2, 28.0 MHz splits a line by 1 mT. Vzz is the electric field gradient's principal value of largest size, and η is |Vxx − Vyy|/|Vzz|. In the methods other than HSE06, b and Vzz are from the principal values whose axes lie nearest to HSE06's. An atom's spin is the net spin, in electrons, of all the space that is nearer to it than to any other atom, so a vacancy's is shared among its neighbours. The parts by angular momentum are those within its PAW sphere, which misses much of a diffuse orbital and can take in some of a neighbour's. Places are in Å from the defect's middle. They and the axes are in the Cartesian frame of the primitive cell below. A small v is a vacancy.", "notes": ["Another state, with S = 1, was relaxed too, and in HSE06 lies 0.21 eV above this one.", "Spin lies in the d shell of Fe. Except in high-spin d⁵ and octahedral d³, the missing orbital term can change its couplings by up to a factor of three, or even their sign.", "The quadrupole coupling of Li may be somewhat too large. "], "structure_in_HSE06": {"in_words": "One Li lies on a 4-fold site of Ga, with 4 O at 1.83 to 2.09 Å. One Fe lies on a 6-fold site of Ga, with 6 O at 1.70 to 2.12 Å. Those two atoms are 3.40 Å apart.", "atoms_as_element_x_y_z_spin": ["Li -0.08 -0.74 -1.53 0.00", "Fe 0.08 0.74 1.53 3.56", "O 0.37 -0.60 0.51 0.08", "O -1.09 0.77 -1.72 0.00", "O -1.07 -2.28 -1.68 0.00", "O 1.37 -0.76 -2.80 0.00", "O -1.83 0.76 1.22 0.07", "O 0.42 2.26 0.36 0.14", "O -0.09 2.20 2.89 0.00", "O 1.97 0.75 2.22 0.04", "O -0.08 -0.79 2.99 0.05"]}, "spin_on_all_atoms_by_element": {"HSE06": {"Fe": 3.56, "Ga": 0.03, "Li": 0.0, "O": 0.41}, "DD-PBE0": {"Fe": 3.58, "Ga": 0.03, "Li": 0.0, "O": 0.38}, "r²SCAN": {"Fe": 3.35, "Ga": 0.04, "Li": 0.0, "O": 0.61}, "PBEsol": {"Fe": 3.12, "Ga": 0.05, "Li": 0.01, "O": 0.82}}, "isotopes": {"⁵⁷Fe": {"I": "1/2", "γ/2π_MHz/T": 1.379, "natural_abundance_percent": 2.119, "tests_on_radicals": {"with pure d spin": {"all_electron_a_in_HSE06_MHz": -40.0, "VASP's_error_percent": {"HSE06": -3, "r²SCAN": 23, "PBEsol": 2}}}}, "⁷Li": {"I": "3/2", "γ/2π_MHz/T": 16.548, "Q_barn": -0.04, "natural_abundance_percent": 92.41, "tests_on_radicals": {"with s-like spin": {"all_electron_a_in_HSE06_MHz": 385, "VASP's_error_percent": {"HSE06": -5, "r²SCAN": -7, "PBEsol": -4}}}}, "¹⁷O": {"I": "5/2", "γ/2π_MHz/T": -5.774, "Q_barn": -0.0256, "natural_abundance_percent": 0.038, "tests_on_radicals": {"with s-like spin": {"all_electron_a_in_HSE06_MHz": -275, "VASP's_error_percent": {"HSE06": 3, "r²SCAN": 15, "PBEsol": 6}}, "with pure p spin": {"all_electron_a_in_HSE06_MHz": -58.8, "VASP's_error_percent": {"HSE06": 5, "r²SCAN": 69, "PBEsol": 19}}, "VASP's_error_in_b_in_HSE06_percent": 2}}, "⁶⁹Ga": {"I": "3/2", "γ/2π_MHz/T": 10.248, "Q_barn": 0.171, "natural_abundance_percent": 60.108, "tests_on_radicals": {"with s-like spin": {"all_electron_a_in_HSE06_MHz": 1783, "VASP's_error_percent": {"HSE06": -1, "r²SCAN": -3, "PBEsol": 0}}, "with pure p spin": {"all_electron_a_in_HSE06_MHz": -310, "VASP's_error_percent": {"HSE06": 22, "r²SCAN": 31, "PBEsol": 5}}, "VASP's_error_in_b_in_HSE06_percent": -2}}}, "about_the_shells": "No symmetry was imposed on the runs. The approximate point group has those of the crystal's operations that keep the nearby atoms within 0.07 Å (0.2 Å in a flexible network, if its bonds match), and the main spins and their couplings within 15%, in HSE06 or on a mesh if one was run. Spins and tensors are averaged over it, since the supercell and its k-point often have less symmetry than the defect. Where they split like nuclei by more than that, the group found is too low. A shell is the nuclei of one element that lie about as far from the defect's middle and whose principal values match within about 5% of the largest, by symmetry or by chance. Its values are their mean, and its place, neighbours and axis are those of one of them. Only the defect's own atoms, those with the most spin and the most strongly coupled are given, and none that lies nearly as close to the defect's image in the next cell. The values are for one frozen structure, whose spin can be gathered on fewer atoms than ESR finds. A real centre that hops or tunnels between like distortions shows their average, and one on another of the host's sites may differ.", "approximate_point_group": "C1", "shells": [{"nucleus": "⁵⁷Fe", "count": 1, "role": "the defect's own and the one with the most spin in HSE06", "place_Å": "0.08 0.74 1.53", "neighbours": "6 O at 1.70 to 2.12 Å", "spin_on_each_atom": {"HSE06": 3.555, "DD-PBE0": 3.583, "r²SCAN": 3.349, "PBEsol": 3.117}, "spin_in_its_sphere_in_HSE06": {"s": 0.011, "p": 0.013, "d": 3.49}, "isotropic_a_MHz": {"HSE06": -19.6, "DD-PBE0": -20.1, "r²SCAN": -15.2, "PBEsol": -14.8}, "core's_part_of_a_in_HSE06_MHz": -30.5, "axial_b_MHz": {"HSE06": -4.25, "DD-PBE0": -4.21, "r²SCAN": -4.43, "PBEsol": -4.57}, "principal_values_in_HSE06_MHz": [-28.1, -16.8, -13.8], "axis_of_b_in_HSE06": "-0.16 0.76 0.63"}, {"nucleus": "⁷Li", "count": 1, "role": "the defect's own", "place_Å": "-0.08 -0.74 -1.53", "from_the_nearest_atom_with_the_most_spin_Å": 3.4, "neighbours": "4 O at 1.83 to 2.09 Å", "spin_on_each_atom": {"HSE06": 0.003, "DD-PBE0": 0.002, "r²SCAN": 0.004, "PBEsol": 0.006}, "isotropic_a_MHz": {"HSE06": 0.3, "DD-PBE0": 0.28, "PBEsol": 0.39}, "axial_b_MHz": {"HSE06": 0.82, "DD-PBE0": 0.81, "r²SCAN": 0.86, "PBEsol": 0.9}, "principal_values_in_HSE06_MHz": [1.94, -0.53, -0.51], "axis_of_b_in_HSE06": "0.05 0.41 0.91", "quadrupole_coupling_eQVzz/h_MHz": {"HSE06": -0.15, "DD-PBE0": -0.15, "r²SCAN": -0.16, "PBEsol": -0.14}}, {"nucleus": "¹⁷O", "count": 1, "place_Å": "0.37 -0.60 0.51", "from_the_nearest_atom_with_the_most_spin_Å": 1.7, "neighbours": "1 Fe at 1.70 Å, 1 Ga at 2.03 Å and 1 Li at 2.09 Å", "spin_on_each_atom": {"HSE06": 0.081, "DD-PBE0": 0.059, "r²SCAN": 0.198, "PBEsol": 0.301}, "spin_in_its_sphere_in_HSE06": {"s": 0.004, "p": 0.061}, "isotropic_a_MHz": {"HSE06": -8.76, "DD-PBE0": -8.98, "r²SCAN": -10.2, "PBEsol": -4.95}, "core's_part_of_a_in_HSE06_MHz": 3.14, "axial_b_MHz": {"HSE06": 12.5, "DD-PBE0": 12.9, "r²SCAN": 10.2, "PBEsol": 9.18}, "principal_values_in_HSE06_MHz": [-26.4, 16.2, -16.0], "axis_of_b_in_HSE06": "-0.23 0.80 0.56", "quadrupole_coupling_eQVzz/h_MHz": {"HSE06": -7.65, "DD-PBE0": -7.94, "r²SCAN": -5.88, "PBEsol": -4.26}, "η_in_HSE06": 0.35}, {"nucleus": "¹⁷O", "count": 1, "place_Å": "0.42 2.26 0.36", "from_the_nearest_atom_with_the_most_spin_Å": 1.95, "neighbours": "2 Ga at 1.86 to 1.94 Å and 1 Fe at 1.95 Å", "spin_on_each_atom": {"HSE06": 0.137, "DD-PBE0": 0.135, "r²SCAN": 0.16, "PBEsol": 0.182}, "spin_in_its_sphere_in_HSE06": {"s": 0.008, "p": 0.11}, "isotropic_a_MHz": {"HSE06": -16.8, "DD-PBE0": -16.8, "r²SCAN": -19.6, "PBEsol": -16.7}, "core's_part_of_a_in_HSE06_MHz": 4.63, "axial_b_MHz": {"HSE06": -2.97, "DD-PBE0": -2.99, "r²SCAN": -2.85, "PBEsol": -2.39}, "principal_values_in_HSE06_MHz": [-22.7, -16.3, -11.3], "quadrupole_coupling_eQVzz/h_MHz": {"HSE06": 4.63, "DD-PBE0": 4.64, "r²SCAN": 4.25, "PBEsol": 3.97}, "η_in_HSE06": 0.29}, {"nucleus": "¹⁷O", "count": 1, "place_Å": "-1.83 0.76 1.22", "from_the_nearest_atom_with_the_most_spin_Å": 1.93, "neighbours": "2 Ga at 1.84 to 1.85 Å and 1 Fe at 1.93 Å", "spin_on_each_atom": {"HSE06": 0.073, "DD-PBE0": 0.072, "r²SCAN": 0.092, "PBEsol": 0.111}, "spin_in_its_sphere_in_HSE06": {"s": 0.007, "p": 0.054}, "isotropic_a_MHz": {"HSE06": -15.2, "DD-PBE0": -15.2, "r²SCAN": -17.7, "PBEsol": -16.2}, "core's_part_of_a_in_HSE06_MHz": 2.2, "axial_b_MHz": {"HSE06": 1.69, "DD-PBE0": 1.68, "r²SCAN": 1.93, "PBEsol": 2.11}, "principal_values_in_HSE06_MHz": [-18.1, -15.8, -11.9], "axis_of_b_in_HSE06": "-0.23 0.94 0.25", "quadrupole_coupling_eQVzz/h_MHz": {"HSE06": 6.61, "DD-PBE0": 6.61, "r²SCAN": 6.29, "PBEsol": 6.07}, "η_in_HSE06": 0.19}, {"nucleus": "⁶⁹Ga", "count": 1, "place_Å": "0.06 -2.30 1.58", "from_the_nearest_atom_with_the_most_spin_Å": 3.03, "neighbours": "6 O at 1.93 to 2.07 Å", "spin_on_each_atom": {"HSE06": 0.007, "DD-PBE0": 0.007, "r²SCAN": 0.009, "PBEsol": 0.011}, "spin_in_its_sphere_in_HSE06": {"s": 0.003, "p": 0.005, "d": 0.002}, "isotropic_a_MHz": {"HSE06": 14.3, "DD-PBE0": 14.3, "r²SCAN": 16.2, "PBEsol": 20.0}, "axial_b_MHz": {"HSE06": 1.38, "DD-PBE0": 1.36, "r²SCAN": 1.52, "PBEsol": 1.79}, "principal_values_in_HSE06_MHz": [17.0, 12.9, 12.8], "axis_of_b_in_HSE06": "0.07 0.98 -0.20", "quadrupole_coupling_eQVzz/h_MHz": {"HSE06": 19.2, "DD-PBE0": 19.4, "r²SCAN": 18.3, "PBEsol": 18.3}, "η_in_HSE06": 0.12}, {"nucleus": "¹⁷O", "count": 1, "place_Å": "-0.08 -0.79 2.99", "from_the_nearest_atom_with_the_most_spin_Å": 2.12, "neighbours": "3 Ga at 1.86 to 2.07 Å and 1 Fe at 2.12 Å", "spin_on_each_atom": {"HSE06": 0.049, "DD-PBE0": 0.048, "r²SCAN": 0.059, "PBEsol": 0.068}, "spin_in_its_sphere_in_HSE06": {"s": 0.005, "p": 0.038}, "isotropic_a_MHz": {"HSE06": -9.83, "DD-PBE0": -9.75, "r²SCAN": -11.7, "PBEsol": -11.2}, "core's_part_of_a_in_HSE06_MHz": 1.57, "axial_b_MHz": {"HSE06": -2.62, "DD-PBE0": -2.59, "r²SCAN": -2.9, "PBEsol": -2.9}, "principal_values_in_HSE06_MHz": [-15.1, -7.62, -6.8], "axis_of_b_in_HSE06": "0.02 0.80 -0.60", "quadrupole_coupling_eQVzz/h_MHz": {"HSE06": -2.31, "DD-PBE0": -2.3, "r²SCAN": -2.21, "PBEsol": -2.29}, "η_in_HSE06": 0.16}, {"nucleus": "¹⁷O", "count": 1, "place_Å": "1.97 0.75 2.22", "from_the_nearest_atom_with_the_most_spin_Å": 2.01, "neighbours": "3 Ga at 1.88 to 2.09 Å and 1 Fe at 2.01 Å", "spin_on_each_atom": {"HSE06": 0.042, "DD-PBE0": 0.042, "r²SCAN": 0.051, "PBEsol": 0.057}, "spin_in_its_sphere_in_HSE06": {"s": 0.004, "p": 0.031}, "isotropic_a_MHz": {"HSE06": -9.59, "DD-PBE0": -9.61, "r²SCAN": -10.7, "PBEsol": -9.45}, "core's_part_of_a_in_HSE06_MHz": 1.31, "axial_b_MHz": {"HSE06": -2.03, "DD-PBE0": -2.04, "r²SCAN": -2.22, "PBEsol": -2.15}, "principal_values_in_HSE06_MHz": [-13.6, -8.23, -6.89], "axis_of_b_in_HSE06": "0.95 -0.11 0.30", "quadrupole_coupling_eQVzz/h_MHz": {"HSE06": -2.1, "DD-PBE0": -2.09, "r²SCAN": -2.04, "PBEsol": -2.11}, "η_in_HSE06": 0.86}], "agreement_between_methods": {"about": "Each is against HSE06. The overlap is 1 − Σ|s − s′|/Σ(|s| + |s′|) over all atoms, and is 1 where their spins are the same. The counts and the mean are over the shells above that have a principal value of 5 MHz or more in HSE06, and the mean is of the changes' sizes, in the principal value whose axis lies nearest to that of HSE06's largest. DD-PBE0 has nearly HSE06's share of exact exchange in this host, so their agreement is little test.", "DD-PBE0": {"overlap_of_the_atoms'_spins": 0.99, "shells_with_the_same_sign_of_a": "7 of 7", "same_strongest_shell": true, "mean_change_in_the_largest_principal_value_percent": 1}, "r²SCAN": {"overlap_of_the_atoms'_spins": 0.95, "shells_with_the_same_sign_of_a": "7 of 7", "same_strongest_shell": false, "mean_change_in_the_largest_principal_value_percent": 12}, "PBEsol": {"overlap_of_the_atoms'_spins": 0.89, "shells_with_the_same_sign_of_a": "7 of 7", "same_strongest_shell": true, "mean_change_in_the_largest_principal_value_percent": 15}}, "host_crystal": {"space_group": "C2/m", "primitive_cell_Å": ["0.0000 3.0398 0.0000", "-1.3888 0.0000 5.6410", "6.1283 -1.5199 0.0022"], "supercell_matrix": [[-2, -2, -1], [-4, 1, 0], [1, -1, -2]], "nearest_image_Å": 12.6}, "run_times": ["a rough start in PBEsol or PBEsol+U, an HSE06 relaxation, and the couplings in HSE06 and then in the three other methods, in VASP (170 atoms): 17,250 s on 32 vCPUs (Intel Xeon).", "a rough start in PBEsol or PBEsol+U and an HSE06 relaxation of the other state, in VASP (170 atoms): 4,981 s on 32 vCPUs (Intel Xeon)."]}